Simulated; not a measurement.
{"formula": "YAg2Sn", "space_group": "Pmmn", "property": "relaxed structure and formation energy", "method": {"name": "r²SCAN", "program": "dft", "known_error": "On alloys and other crystals with few anions or none in our tests, it missed measured formation enthalpies by 0.05 eV per atom and volumes by 1.5% on average. Its competing phases and elements may have used any of our builds. Put on one zero, their energies agreed within 0.13 meV per atom in nine of ten, but about one magnetic run in fifty ended in another state."}, "notes": ["A learned potential took the relaxation's first steps, and DFT finished it. No distortion of lower symmetry was looked for, except any that an order of spins or orbitals brings, so the crystal may be unstable against one.", "The values with spin–orbit coupling rest on a further run, with no atom moved. All the others leave it out.", "The hull is built from a list of measured and predicted phases of these elements, in the same method. Most of those were relaxed by a learned potential and then loosely by DFT, which in a few left the potential's cell as it was.", "In our tests the cohesive energies of 22 transition metals missed by 0.4 eV per atom on average, and a compound carries its elements' errors in proportion.", "The states at the Fermi level are averaged over about 0.1 eV.", "The formation energy is relative to hcp Y (ferromagnetic in r²SCAN, unlike the real metal; the moments lower that metal by about 40 meV per Y atom), fcc Ag and grey Sn.", "r²SCAN puts grey tin, the reference for Sn, about 0.1 eV per atom too far below white tin, the metal (against the real difference in Mehl et al., arXiv:2010.07168). So a metal's formation energy can be about 0.1 eV too high for each Sn atom, as our fit to measured intermetallics also finds, with a wide scatter. That changes its energy above the hull only where elemental Sn is a competing phase."], "structure": {"origin_choice": 2, "cell": {"a": 4.689, "b": 6.152, "c": 6.136}, "sites": [["Y", "2a", 0.25, 0.25, 0.108], ["Ag", "4e", 0.25, 0.5094, 0.6442], ["Sn", "2b", 0.25, 0.75, 0.2422]], "relaxed_in": "r²SCAN", "before_relaxation": {"source": "a calculated one from the Alexandria database", "space_group": "Pmmn", "origin_choice": 2, "cell": {"a": 4.732, "b": 6.202, "c": 6.138}, "sites": [["Y", "2a", 0.25, 0.25, 0.1107], ["Ag", "4e", 0.25, 0.5082, 0.6458], ["Sn", "2b", 0.25, 0.75, 0.2384]]}}, "values": {"formation_energy_eV_per_atom": -0.395, "energy_above_hull_meV_per_atom": 104, "cohesive_energy_eV_per_atom": 3.68, "band_gap_eV": 0.0, "states_at_fermi_level_per_eV_per_atom": 0.39, "unenhanced_sommerfeld_coefficient_mJ_per_K2_per_mol_of_atoms": 0.91, "density_g_per_cm3": 7.94, "volume_Å3_per_atom": 22.12, "magnetic_order": "none", "formation_energy_with_spin_orbit_eV_per_atom": -0.396, "band_gap_with_spin_orbit_eV": 0.0, "states_at_fermi_level_with_spin_orbit_per_eV_per_atom": 0.39, "dimensions_of_bonding": 3, "is_polar": false, "nearest_neighbours_Å": {"Ag–Sn": 2.88, "Y–Ag": 3.16}, "neighbours": {"Y": "8 Ag (4 at 3.16, 2 at 3.26 and 2 at 3.66 Å) and 4 Sn at 3.18 Å", "Ag": "3 Sn (1 at 2.88 and 2 at 2.92 Å), 4 Ag (2 at 2.94, 1 at 2.96 and 1 at 3.19 Å) and 4 Y (2 at 3.16, 1 at 3.26 and 1 at 3.66 Å)", "Sn": "6 Ag (2 at 2.88 and 4 at 2.92 Å) and 4 Y at 3.18 Å"}, "lowest_mixture_of_other_formulas": [{"formula": "YAgSn", "space_group": "P6_3mc", "share_of_atoms": 0.75, "formation_energy_eV_per_atom": -0.666, "structure_is_from": "the Materials Project"}, {"formula": "Ag", "share_of_atoms": 0.25}], "energy_above_that_mixture_meV_per_atom": 104}, "notes_on_the_results": {"notes": ["Another structure of this formula, one built by analogy in space group Fm-3m, lies 35 meV per atom above the crystal.", "No lower state came from starting with parallel or opposed spins."]}, "run_times": {"relaxation_and_ground_state": ["The learned potential PET-MAD, first guess at the structure, which DFT may not use (8 atoms): 15 s on 4 vCPUs (AMD EPYC).", "r²SCAN single point, 9 runs (8 atoms): from 8 s (192 k-points, light settings) to 41 s (200 k-points, spin-polarised, light settings) on 4 vCPUs, summing to 3.6 min.", "r²SCAN single point, 4 runs (16 atoms, spin-polarised, light settings): from 9 s to 15 s (both of those: 96 k-points) on 16 vCPUs (AMD EPYC), summing to 51 s.", "r²SCAN relaxation (8 atoms, 210 k-points, 6 steps): 10 s on 16 vCPUs (AMD EPYC).", "r²SCAN single point with band energies (8 atoms, 250 k-points, bands at 230 k-points): 7 s on 16 vCPUs (AMD EPYC).", "r²SCAN single point with density of states (8 atoms, 108 k-points, 864-point k-mesh for the density of states): 12 s on 4 vCPUs (AMD EPYC).", "r²SCAN+SOC single point with density of states (8 atoms, 108 k-points, 864-point k-mesh for the density of states): 18 s on 16 vCPUs (AMD EPYC).", "Together these used 39 vCPU-minutes."]}}